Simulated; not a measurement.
{"formula": "Ca3Au2Zn3", "space_group": "Cmcm", "property": "optical response and colour of a metal", "method": {"name": "r²SCAN", "program": "dft", "known_error": "In our tests on 21 metals, its reflectance near 633 nm missed the measured one by 4 percentage points in the median, but by 19 to 28 in copper, TiN and AuAl₂, and in an earlier test by 38 in VN."}, "notes": ["The spectrum is that of independent particles, without local fields or spin–orbit coupling. The free electrons' damping isn't calculated, but taken as 0.1 eV. The transitions between bands are smeared by 0.1 eV, and their lifetimes, which would smooth peaks and dips, are left out.", "A reflectance is a flat surface's at normal incidence, and the colour is that of its mirror reflection in daylight. They and ε are means over polarisations. The film is free-standing and has that mean ε, and the sunlight is AM1.5G. The sphere is far smaller than the wavelength, and a value for a range is a mean over photon energy.", "r²SCAN puts the filled d bands of Au too high, so any transitions from them begin too low, in a true metal by some tenths of an eV.", "The lowest plasmon is taken as the first energy at which ε₁ rises through zero with an ε₂ under 2, or under 5 if that zero is sharp. The strongest peak of energy loss can lie far higher. Over 8 eV ε₁ often grazes zero, so the plasmon can be many eV wide, and another zero could have counted. Its energy hasn't been tested against measurement."], "structure": {"cell": {"a": 4.399, "b": 10.659, "c": 15.315}, "sites": [["Ca", "4c", 0, 0.1282, 0.25], ["Ca", "8f", 0, 0.4113, 0.1053], ["Au", "8f", 0, 0.2948, 0.6041], ["Zn", "4c", 0, 0.8348, 0.25], ["Zn", "8f", 0, 0.1158, 0.0363]], "relaxed_in": "r²SCAN", "starting_structure": "a calculated one from the Alexandria database"}, "values": {"unscreened_plasma_energy_of_free_electrons_eV": 3.64, "least_unscreened_plasma_energy_over_polarisations_eV": 2.32, "polarisation_of_plasmon_and_onset": "along a", "lowest_plasmon_eV": 11.22, "interband_onset_eV": null, "reflectance_percent": {"450 nm": 58, "550 nm": 65, "633 nm": 64, "650 nm": 65}, "permittivity_at_633_nm": {"ε1": -8.9, "ε2": 12}, "interband_ε2": {"0.5 eV": 107, "0.75 eV": 63, "1 eV": 41, "1.25 eV": 29, "1.5 eV": 16, "2 eV": 12, "3 eV": 6.3, "5 eV": 4.2}, "plasmonic_quality_−ε1/ε2_at_633_nm": 0.73, "colour_CIELAB": {"L*": 84, "a*": -2, "b*": 5, "C*": 5}, "sunlight_absorbed_by_an_opaque_piece_percent": 30, "daylight_through_a_10_nm_film_percent": 35, "width_of_hyperbolic_range_eV": 0.0, "absorption_of_a_small_sphere_in_water_um2_per_um3": {"400 to 700 nm": 27, "700 to 1350 nm": 4.4}, "mean_interband_ε2_from_800_to_2500_nm": 47}, "ground_state": {"method": "r²SCAN", "program": "dft", "energy_above_hull_meV_per_atom": 27, "magnetic_order": "none"}, "notes_on_the_results": {"notes": ["The free electrons' plasma energy is 3.64 eV (4.3 along a, 2.3 along b and 4.0 along c). The plasmon is given for light polarised along a, where the crystal conducts best. That polarisation's ε₁ first rises through zero at 4.27 eV, but with an ε₂ of 2.5 that is too damped to count as a plasmon. With such a loss a zero counts only if its width is under a fifth of its energy, and this one's width is 1.12 eV. The lowest zero that is sharp, or has little loss, is the plasmon at 11.22 eV. By axis, the lowest plasmons are: none under 8 eV (a zero at 4.27 eV is too damped) along a, 4.63 eV (a zero at 0.14 eV is too damped) along b and none under 8 eV (a zero at 4.76 eV is too damped) along c.", "Up to 8 eV, the mean ε₂ of the transitions between bands has a local peak of 4.9 at 5.5 eV. For light polarised along a, the ε₂ of the transitions between bands is already over 1 at 0.3 eV, the lowest energy that is looked at, so no onset is given. A clear window, in which it stays under 1 just above the plasmon, is looked for only where the plasmon lies under 5 eV.", "At 633 nm, depending on the polarisation, it reflects 70% along a, 60% along b and 64% along c, a contrast of 10 points.", "Between 0.5 and 5 eV, a small sphere of it in water absorbs with its most prominent peak at 3.65 eV, where its cross-section for each volume is 121 μm² per μm³ and ε is −2.8 + 2.8i for the polarisation that absorbs most. The sphere's plasmon needs ε₁ near −3.5 and a small ε₂.", "From 5.18 eV to 5.67 eV, ε₁ is negative for one polarisation and positive for another, and that is the widest of several such stretches. But to count as hyperbolic it has to be larger in size than ε₂ in both, and no such range is 0.05 eV wide. Within that stretch it comes nearest at 5.49 eV, where ε is −0.62 + 4.9i along a, 1.1 + 5.2i along b and −0.97 + 4.7i along c."]}, "run_times": {"this_property": ["r²SCAN single point with independent-particle optics (16 atoms, 160 k-points, 40-point k-mesh for the optics, 238 bands, k·p interpolation between the k-points): 3.1 min on 4 vCPUs (AMD EPYC)."]}}